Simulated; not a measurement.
{"formula": "ScTe3", "space_group": "P2_1/m", "property": "optical response and colour of a metal", "method": {"name": "r²SCAN+rVV10", "program": "dft", "known_error": "In our tests on 21 metals, its reflectance near 633 nm missed the measured one by 4 percentage points in the median, but by 19 to 28 in copper, TiN and AuAl₂, and in an earlier test by 38 in VN."}, "notes": ["The spectrum is that of independent particles, without local fields or spin–orbit coupling. The free electrons' damping isn't calculated, but taken as 0.1 eV. The transitions between bands are smeared by 0.1 eV, and their lifetimes, which would smooth peaks and dips, are left out.", "A reflectance is a flat surface's at normal incidence, and the colour is that of its mirror reflection in daylight. They and ε are means over polarisations. The film is free-standing and has that mean ε, and the sunlight is AM1.5G. The sphere is far smaller than the wavelength, and a value for a range is a mean over photon energy. The dip is the lowest clear local minimum from 390 to 750 nm, and its place is only rough.", "Local fields would change ε most for light polarised perpendicular to its layers.", "The lowest plasmon is taken as the first energy at which ε₁ rises through zero with an ε₂ under 2, or under 5 if that zero is sharp. The strongest peak of energy loss can lie far higher. Over 8 eV ε₁ often grazes zero, so the plasmon can be many eV wide, and another zero could have counted. Its energy hasn't been tested against measurement."], "caution": "The crystal's structure or ground state is in some doubt; see the notes after the results.", "structure": {"cell": {"a": 5.986, "b": 3.756, "c": 10.731, "beta": 97.5}, "sites": [["Sc", "2e", 0.2166, 0.25, 0.3465], ["Te", "2e", 0.0683, 0.25, 0.8199], ["Te", "2e", 0.6233, 0.25, 0.8482], ["Te", "2e", 0.7303, 0.25, 0.4445]], "relaxed_in": "r²SCAN+rVV10", "starting_structure": "a calculated one from the Alexandria database"}, "values": {"unscreened_plasma_energy_of_free_electrons_eV": 3.2, "least_unscreened_plasma_energy_over_polarisations_eV": 0.5, "polarisation_of_plasmon_and_onset": "in the direction in which the crystal conducts best", "lowest_plasmon_eV": 17.13, "interband_onset_eV": null, "reflectance_percent": {"450 nm": 37, "550 nm": 35, "633 nm": 41, "650 nm": 41}, "permittivity_at_633_nm": {"ε1": 3.7, "ε2": 11}, "dip_in_reflectance": {"wavelength_nm": 500, "reflectance_percent": 31}, "interband_ε2": {"0.5 eV": 17, "0.75 eV": 13, "1 eV": 12, "1.25 eV": 12, "1.5 eV": 12, "2 eV": 9.9, "3 eV": 13, "5 eV": 6.2}, "colour_CIELAB": {"L*": 67, "a*": 7, "b*": 0, "C*": 7}, "sunlight_absorbed_by_an_opaque_piece_percent": 56, "daylight_through_a_10_nm_film_percent": 44, "width_of_hyperbolic_range_eV": 0.73, "absorption_of_a_small_sphere_in_water_um2_per_um3": {"400 to 700 nm": 14, "700 to 1350 nm": 7.8}, "mean_interband_ε2_from_800_to_2500_nm": 13}, "ground_state": {"method": "r²SCAN+rVV10", "program": "dft", "energy_above_hull_meV_per_atom": 99, "magnetic_order": "none"}, "notes_on_the_results": {"notes": ["The free electrons' plasma energy is 3.20 eV (4.9 along b, 2.5 along a and 0.5 perpendicular to the ab plane). The plasmon is given for light polarised in the direction in which the crystal conducts best. That polarisation's ε₁ first rises through zero at 1.73 eV, but with an ε₂ of 6.8 that is too damped to count as a plasmon. The lowest zero that is sharp, or has little loss, is the plasmon at 17.13 eV.", "Up to 8 eV, the mean ε₂ of the transitions between bands has local peaks of 17 at 0.6 eV and 14 at 3.2 eV. For light polarised in the direction in which the crystal conducts best, the ε₂ of the transitions between bands is already over 1 at 0.3 eV, the lowest energy that is looked at, so no onset is given. A clear window, in which it stays under 1 just above the plasmon, is looked for only where the plasmon lies under 5 eV.", "At 633 nm, by axis, ε is −1.9 + 8.8i along b, 3.6 + 18i at 12° from a and 9.3 + 4.8i at 20° from c. Depending on the polarisation, the reflectance runs from 29 to 49%, a contrast of 20 points.", "Between 0.5 and 5 eV, a small sphere of it in water absorbs with its most prominent peak at 2.16 eV, where its cross-section for each volume is 17 μm² per μm³ and ε is −0.95 + 5.4i for the polarisation that absorbs most. By 5 eV that cross-section has risen further, to 73. The sphere's plasmon needs ε₁ near −3.5 and a small ε₂.", "From 0.57 eV to 1.30 eV the crystal is hyperbolic: ε₁ is negative for one polarisation and positive for another, and in both larger in size than ε₂. The loss matters least at 1.00 eV, where ε is −20 + 9.8i along b and 12 + 5.8i perpendicular to the ab plane. Its lower end is set by the positive ε₁, and just beyond it ε is 13 + 13i at 40° from a. Its upper end is set by the negative ε₁, and just beyond it ε is −7.2 + 7.2i along b. The next widest such range is from 0.30 to 0.53 eV.", "The remaining notes are on the crystal's structure and ground state.", "Another structure of this formula, one built by analogy with a form of LuTe₃, in space group Cmcm, lies 10 meV per atom below the crystal."]}, "run_times": {"this_property": ["r²SCAN+rVV10 single point with independent-particle optics (8 atoms, 256 k-points, 135 bands, k·p interpolation between the k-points): 47 s on 16 vCPUs (AMD EPYC)."]}}